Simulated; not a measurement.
{"step": "CH3NH* → CH2NH* + H*", "face": "PtSi(011)", "about": "Part of a network of reactions for the thermal atomic layer deposition of PtSi on itself. The slab was cut from the crystal at rev-vdW-DF2's lattice (a = 5.657, b = 3.626, c = 5.967 Å), and is 8.2 Å thick, with its lowest 50% of atoms held and Si outermost. In rev-vdW-DF2 it had the lowest surface energy of 37 endings of 9 low-index faces that aren't polar, each in its smallest cell, at chemical potentials midway between those of the film's equilibria with its two neighbouring solids. In rev-vdW-DF2's tests of this slab with Cl, CO and an adatom, a finer k-mesh than the energies' moved an energy of adsorption by up to 0.02 eV (1.4%), and more held layers by 0.11 eV (9.7%), where the percentages are of those energies' mean size.", "method": "Plane-wave PAW DFT in our DFT code. rev-vdW-DF2 made the structures and vibrations, from starts that learned potentials proposed, and r²SCAN+rVV10, optB88-vdW and RPBE are single points on those structures. optB88-vdW is close kin to rev-vdW-DF2, so their agreement shows little, and RPBE has no dispersion, so it binds large fragments too weakly. A star marks what is adsorbed. Each fragment is alone in its cell on a clean face, where a film that grows is crowded and rough. Energies are electronic, with no zero-point energy unless they say so. The slab is Pt48Si48, with its lowest 48 atoms held, in a cell of 1.58 nm² by 25 Å, with a dipole correction. Its k-mesh is 2×2 shifted for structures and 2×2 shifted for energies, which are extrapolated from a Gaussian smearing of 0.2 eV. Each energy had a search for lower electronic states. rev-vdW-DF2's also tested for a magnet, and the other methods have spin only where it found one. Wavenumbers are with the slab held still, so by the reduced mass the stretch of a bond to one of its atoms is too low, by up to about half where that atom is much the lighter. Reactants and products are each at their lowest found, and apart, from runs that aren't among those timed here. Atoms count as bonded within 1.22 times the sum of their covalent radii plus 0.1 Å, and hollows of different stacking aren't told apart.", "search": "The learned potential PET-MAD began 18 scans and 40 guesses with the bonds half made, and refined the lowest, which it also tried at 24 other places. Another learned potential climbed from 32 copies of the lowest tops. DFT tried 3 of the lowest paths, and a lower one may exist. Moves between sites and conformers are taken to be faster than the step. One calculator jumped between all these structures, which is the likely cause of any warning on its trajectory's energy.", "known_errors": ["Against 15 barriers of small molecules on Ru, Rh, Ir and NiAl, derived from measurements (three are those of functionals that match molecular beams, one of them RPBE), the mean absolute error was 0.41 eV (46% of the mean size) in rev-vdW-DF2, 0.50 (55%) in r²SCAN+rVV10, 0.35 (39%) in optB88-vdW and 0.16 (18%) in RPBE. On average rev-vdW-DF2 put the 7 from the gas 0.56 eV (77%) too low, the 5 splittings on the surface 0.29 eV (31%) too low and the 3 recombinations 0.28 eV (22%) too high. In rev-vdW-DF2, 29 differences between them of over 0.2 eV (0.87 on average) were 58% off, and 86% had the right sign. So rev-vdW-DF2 missed our pass mark (0.2 eV and 25%, with differences under 50% off and 85% right in sign). RPBE met it. Trends between faces are barely tested. No measured case had a halogen, a precursor or a large ligand, or was on Mo or a silicide.", "A random 162 steps were searched again on PET-MAD alone, about three times as hard and from another seed. In rev-vdW-DF2 its top was over 0.1 eV lower (about 14% of a typical barrier) in 24, and that much higher in 11. Only 10 of the lower ones were converged saddles that lead to the products, and those were at most 0.5 eV lower.", "As a test of the program alone, VASP made r²SCAN+rVV10 single points on the same structures for 1099 steps of smaller fragments without spin. Its barriers differed from our DFT code's by a mean 0.004 eV (0.6% of their mean size), and by at most 0.03."], "outcome": "The top is a saddle that was converged on DFT's forces, with a negative curvature along its mode. DFT relaxations from its two sides gave the structures before and after it. Those could stop at 0.05 eV/Å, so either may be a shelf and no true minimum.", "top_above_the_reactants_eV": {"rev-vdW-DF2": 0.85, "r²SCAN+rVV10": 0.86, "optB88-vdW": 0.9, "RPBE": 0.93, "range": "0.08 eV, 9% of their mean size (0.05 eV without RPBE)"}, "reaction_energy_eV": {"rev-vdW-DF2": 0.07, "r²SCAN+rVV10": -0.07, "optB88-vdW": 0.09, "RPBE": 0.1, "range": "0.17 eV, of values near zero (0.16 eV without RPBE)", "signs": "differ"}, "rates": {"about": "By transition-state theory, at kT/h over the highest in free energy of the top and the two sides, with no tunnelling, diffusion or count of equivalent paths. Where two fragments meet, a constant is per site, and is to be multiplied by both coverages. The adsorbate's atoms vibrate harmonically on a rigid slab, with imaginary modes and those under 50 cm⁻¹ raised to that, which understates the entropy of what is loosely bound.", "°C": [200, 300, 400], "forward": {"rev-vdW-DF2_zero_point_change_to_the_top_eV": -0.12, "rev-vdW-DF2_prefactor_over_the_top_at_300_°C_per_s": "4.1e+11", "log10_rate_constant_per_s": {"rev-vdW-DF2": [3.9, 5.3, 6.2], "r²SCAN+rVV10": [3.8, 5.1, 6.1], "optB88-vdW": [3.3, 4.8, 5.8], "RPBE": [3.0, 4.5, 5.6], "range": [0.9, 0.8, 0.6], "range_without_RPBE": [0.6, 0.5, 0.4]}}, "backward": {"rev-vdW-DF2_zero_point_change_to_the_top_eV": -0.02, "rev-vdW-DF2_prefactor_over_the_top_at_300_°C_per_s": "6.0e+12", "log10_rate_constant_per_s": {"rev-vdW-DF2": [4.7, 6.1, 7.1], "r²SCAN+rVV10": [3.1, 4.8, 6.0], "optB88-vdW": [4.3, 5.8, 6.9], "RPBE": [4.1, 5.7, 6.7], "range": [1.6, 1.3, 1.1], "range_without_RPBE": [1.6, 1.3, 1.1]}}}, "in_rev-vdW-DF2": {"apart": {"CH3NH*": "N to 1 Si", "CH2NH*": "C to 1 Si; N to 1 Si", "H*": "H to 1 Si"}, "along_the_path": {"before": {"eV_against_the_top_on_the_structures_mesh": -0.83, "parting_C1–H2_Å": 1.1, "bonded": "N to 1 Si"}, "top": {"eV_against_the_top_on_the_structures_mesh": 0.0, "parting_C1–H2_Å": 1.72, "bonded": "H to 1 Si; N to 1 Si"}, "after": {"eV_against_the_top_on_the_structures_mesh": -0.32, "parting_C1–H2_Å": 3.58, "bonded": "H to 1 Si; N to 1 Si"}}, "at_the_top": {"bonds_to_the_slab_Å": {"H2–Si(s)": [1.62], "N5–Si(s)": [1.81]}, "own_bonds_Å": {"C1–H3": 1.09, "C1–H4": 1.09, "C1–N5": 1.34, "N5–H6": 1.02}, "bader_charge_e": -0.8, "bader_charges_e": {"C1": 0.49, "H2": -0.43, "H3": 0.07, "H4": 0.09, "N5": -1.42, "H6": 0.4}, "work_function_eV": {"clean": 5.07, "with_it": 4.43}, "largest_move_of_a_slab_atom_Å": 0.15, "wavenumbers_cm-1": "697i 101 192 278 352 501 569 774 865 1019 1088 1263 1365 1424 1471 3023 3136 3407", "structure_Å": "C1 0.00 0.00 2.16; H2 -0.15 1.57 1.46; H3 -0.11 0.33 3.20; H4 1.00 -0.06 1.73; N5 -0.95 -0.79 1.64; H6 -1.81 -0.87 2.18; Si(s) -0.01 2.08 -0.07; Si(s) -1.12 -1.15 -0.13"}}, "run_times": ["a search for a fragment's poses with the learned potential PET-MAD (102 atoms): 321 s on 16 vCPUs (AMD EPYC).", "a search for a step's saddles with the learned potential PET-MAD (102 atoms): 1,145 s on 16 vCPUs (AMD EPYC).", "rev-vdW-DF2 search for a saddle and its ends in our DFT code, with the learned potential PET-MAD choosing the steps, 2 runs (102 atoms): 721 to 2,204 s each on 16 vCPUs (AMD EPYC, Intel Xeon).", "rev-vdW-DF2 relaxation of a slab in our DFT code (96 atoms): 43 s on 16 vCPUs (AMD EPYC).", "rev-vdW-DF2 single point on a slab in our DFT code, with a search for lower electronic states, 3 runs (96 to 102 atoms): 25 to 463 s each on 16 vCPUs (AMD EPYC, Intel Xeon).", "r²SCAN+rVV10 single point on a slab in our DFT code, with a search for lower electronic states, 2 runs (96 to 102 atoms): 137 to 170 s each on 16 vCPUs (AMD EPYC).", "optB88-vdW single point on a slab in our DFT code, with a search for lower electronic states, 2 runs (96 to 102 atoms): 42 to 59 s each on 16 vCPUs (AMD EPYC).", "RPBE single point on a slab in our DFT code, with a search for lower electronic states, 2 runs (96 to 102 atoms): 25 to 33 s each on 16 vCPUs (AMD EPYC).", "searches for saddles and their ends with a learned potential, and not DFT (102 atoms): 13 s on one shared H100.", "rev-vdW-DF2 force constants of an adsorbate by finite differences in our DFT code (102 atoms): 1,364 s on 16 vCPUs (Intel Xeon)."]}